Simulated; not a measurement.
{"formula": "Eu3IrO7", "space_group": "Cmcm", "property": "Mössbauer parameters", "of": {"nucleus": "151Eu"}, "method": {"name": "r²SCAN", "program": "dft", "known_error": "In our tests its isomer shifts missed 26 measured ones by 1.3 mm/s on average, of a range of 14."}, "notes": ["The parameters are for atoms at rest. Velocities are for the γ ray of 21.54 keV. The coupling is eQVzz, for the ground level's tabulated quadrupole moment Q of +903 mb (Stone, IAEA, INDC(NDS)-0833, 2021). A site's number counts its element's sites in the structure's order.", "The isomer shift is against EuF₃, from the density at the nucleus by a straight line that is fitted to the measured shifts of 26 sites. It spreads the shifts of Eu(II) about half as widely again as they are measured. For Eu(III) it has held only in oxides and a fluoride. Beside Cl and Br, r²SCAN left that ion partly divalent, and its shift 4 mm/s too low. We haven't compared this nucleus's calculated couplings with measured ones.", "Spin–orbit coupling is left out, which can move the gradients at and beside Eu and Ir. In our tests it moved some heavy elements' by next to nothing, and Bi's in Bi₂Se₃ by over half.", "The gradients are those of the magnetic state, whose order, uneven filling of the orbitals or slight distortion can give a site a gradient or an asymmetry that the structure's symmetry forbids.", "In a metal, Eu that is really trivalent or of intermediate valence can come out too nearly divalent, with a shift that is several mm/s too low.", "The remaining notes are on the crystal's structure and ground state.", "r²SCAN can make the volume of a compound of divalent Eu 5% too small. It also binds trivalent Eu too weakly, by about 0.6 eV for each Eu atom beyond its usual error, in our test against measurement.", "The magnetic orders were compared without spin–orbit coupling, which is strong on Ir, and can change which is lowest.", "r²SCAN can give a metal moments that are too large, or that the real one lacks, and can choose the wrong order."], "caution": "The crystal's structure or ground state is in some doubt; see the notes after the results.", "values": {"sites": {"Eu1": {"isomer_shift_mm_per_s": -1.1, "quadrupole_coupling_mm_per_s": null}, "Eu2": {"isomer_shift_mm_per_s": 0.2, "quadrupole_coupling_mm_per_s": null}}, "mean_isomer_shift_mm_per_s": -0.2}, "structure": {"cell": {"a": 10.791, "b": 7.303, "c": 7.442}, "sites": [["Eu", "4a", 0, 0, 0], ["Eu", "8g", 0.2259, 0.3013, 0.25], ["Ir", "4b", 0, 0.5, 0], ["O", "4c", 0, 0.4064, 0.25], ["O", "8g", 0.1316, 0.0276, 0.25], ["O", "16h", 0.1263, 0.3146, 0.5414]], "relaxed_in": "r²SCAN", "starting_structure": "a calculated one from the Materials Project"}, "ground_state": {"method": "r²SCAN", "program": "dft", "energy_above_hull_meV_per_atom": 0, "magnetic_order": "ferrimagnetic"}, "notes_on_the_results": {"notes": ["At Eu1 the calculation gives a quadrupole coupling eQVzz of −24.23 mm/s, from Vzz = −19.3 at 37° to its shortest bond (to O) and η = 0.96, with Vzz in 10²¹ V/m².", "At Eu2 the calculation gives a quadrupole coupling eQVzz of −17.20 mm/s, from Vzz = −13.7 at 41° to its shortest bond (to O) and η = 0.96, with Vzz in 10²¹ V/m².", "No quadrupole coupling is given as a value, since the f shell isn't half full, and this calculation can't be relied on for which of its orbitals are filled.", "No hyperfine field is given, since in our tests at Eu and Gd its contact part was 3 to 8 times the whole measured field.", "The remaining notes are on the crystal's structure and ground state.", "Its Eu has a moment of about 6 μB, which marks it as trivalent, or nearly so. The real trivalent ion has no moment in its ground state, since its orbital moment, which is left out here, cancels its spin. r²SCAN also puts its one empty majority-spin 4f level at or just above the Fermi level, which closes any real gap or makes it far too narrow.", "r²SCAN puts europium's filled 4f states too high, which often closes a gap, and then makes its magnetic order unreliable. In that functional the crystal's electrons nearly fill whole bands, so the real one may well be a semiconductor."]}, "run_times": {"this_property": ["r²SCAN single point with electric field gradients, 2 runs (22 atoms, spin-polarised): 2.4 min (300 k-points) and 4.2 min (700 k-points) on 16 vCPUs (AMD EPYC)."]}}